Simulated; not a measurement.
{"formula": "Pt4Zn7Ga", "space_group": "P-1", "property": "electric field gradients and quadrupole couplings", "method": {"name": "r²SCAN", "program": "dft", "known_error": "These runs use's own PAW data, which differ from the ground state's."}, "notes": ["The gradients are for atoms at rest. Vzz is the tensor's principal value of largest size. A coupling is the size of eQVzz/h, for the isotope's tabulated quadrupole moment Q (Stone, IAEA, INDC(NDS)-0833, 2021). A site's number counts its element's sites in the structure's order.", "Spin–orbit coupling is left out, which can move the gradients at and beside Pt. In our tests it moved some heavy elements' by next to nothing, and Bi's in Bi₂Se₃ by over half."], "caution": "Some of these results are doubtful; see the notes after them.", "values": {"sites": {"Pt1": {"Vzz_1e21_V_per_m2": 9.21, "asymmetry": 0.87, "Vzz_axis": "towards a neighbouring Zn"}, "Pt2": {"Vzz_1e21_V_per_m2": 14.8, "asymmetry": 0.48, "Vzz_axis": "at 71° to its shortest bond (to Ga)"}, "Zn1": {"Vzz_1e21_V_per_m2": -7.98, "asymmetry": 0.83, "isotope": "67Zn", "quadrupole_coupling_size_MHz": 23.6, "highest_NQR_line_MHz": 6.4}, "Zn2": {"Vzz_1e21_V_per_m2": 4.8, "asymmetry": 0.58, "isotope": "67Zn", "quadrupole_coupling_size_MHz": 14.2, "highest_NQR_line_MHz": 4.02}, "Zn3": {"Vzz_1e21_V_per_m2": 5.49, "asymmetry": 0.49, "isotope": "67Zn", "quadrupole_coupling_size_MHz": 16.2, "highest_NQR_line_MHz": 4.66}, "Zn4": {"Vzz_1e21_V_per_m2": -6.09, "asymmetry": 0.62, "isotope": "67Zn", "quadrupole_coupling_size_MHz": 18.0, "highest_NQR_line_MHz": 5.06}, "Ga": {"Vzz_1e21_V_per_m2": -16.5, "asymmetry": 0.92, "isotope": "69Ga", "quadrupole_coupling_size_MHz": 68.3, "highest_NQR_line_MHz": 38.7}}}, "structure": {"cell": {"a": 4.947, "b": 5.425, "c": 7.004, "alpha": 107.96, "beta": 90.5, "gamma": 94.31}, "sites": [["Pt", "2i", 0.1195, 0.8519, 0.2924], ["Pt", "2i", 0.3323, 0.3658, 0.2578], ["Zn", "1a", 0, 0, 0], ["Zn", "2i", 0.1661, 0.7158, 0.6163], ["Zn", "2i", 0.2381, 0.5152, 0.9383], ["Zn", "2i", 0.3706, 0.2143, 0.584], ["Ga", "1d", 0.5, 0, 0]], "relaxed_in": "r²SCAN", "starting_structure": "a calculated one from the Alexandria database"}, "ground_state": {"method": "r²SCAN", "program": "dft", "energy_above_hull_meV_per_atom": 95, "magnetic_order": "none"}, "notes_on_the_results": {"notes": ["By Löwdin's projections in the DFT code, Pt1's d orbitals hold 9.33 electrons, and dxy + dx²−y² − (dxz + dyz)/2 − dz² is −0.04, with z along the axis of Vzz; Pt2's d orbitals hold 9.30 electrons, and dxy + dx²−y² − (dxz + dyz)/2 − dz² is −0.06, with z along the axis of Vzz. These counts move charge from anions to cations, so they compare only between sites with like neighbours, and to about 0.03 electron. A positive imbalance makes Vzz more positive, but uneven p orbitals, which aren't counted, often outweigh it.", "The gradient at Pt1 and Pt2 is what is left of large parts that cancel.", "At Zn1, Zn2, Zn3, Zn4 and Ga, a coarser mesh of k-points may change the gradient by up to a quarter, or by 0.04 × 10²¹ V/m² where it is small.", "We haven't compared a gradient at Pt1 and Pt2 with measurement, so the known error doesn't cover it.", "Where the asymmetry is near 1, Vzz's sign and axis say little."]}, "run_times": {"this_property": ["r²SCAN single point with electric field gradients (12 atoms, 1,120 k-points): 29 s on 16 vCPUs (Intel Xeon).", "r²SCAN single point with electric field gradients on a coarser k-mesh as a check (12 atoms, 480 k-points): 1.9 min on 4 vCPUs (Intel Xeon).", "r²SCAN single point (12 atoms, 480 k-points): 49 s on 16 vCPUs (Intel Xeon).", "Together these used 29 vCPU-minutes."]}}